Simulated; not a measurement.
{"material": "amorphous SiO₂/largely crystalline HfO₂ with an oxide layer of 50% In and 50% Nd", "family": "dipole layers between amorphous silica and largely crystalline hafnia", "design": {"dopant": "Nd", "codopant": "In", "share": 50}, "added_cations_1e14_per_cm2": {"In": 3.63, "Nd": 3.63}, "method": "Learned potentials made this structure. NEP89 quenched the two films, and PET-MAD relaxed them, and then, with every mass set to 25 u, melted the middle of the stack at 5000 K, held it at 3200 K for 4.5 ps, cooled it to 1400 K in 9 ps and then to 100 K, and relaxed it. r²SCAN in our DFT code at 500 eV (PAW, Γ point, dipole correction) then relaxed it for up to 12 steps, towards 0.12 eV/Å. Atoms tagged 0 stayed where the potentials put them, and those tagged 2 moved as one body. The undoped stacks' and crystalline oxides' values were calculated beforehand in our DFT code, with the same PAW files. A threshold shift is the vacuum step of a blank, which is the same stack with a layer of HfO₂, less this stack's. The learned potential is poor for open 4f shells, so it melted La in place of Nd, and only the DFT relaxation tells the two apart. There Nd is trivalent, with its 4f electrons held in the core, so their levels are left out of the gap.", "check_against_measurements": "This method missed its check: for six elements, differences between mean shifts were 0.32 V off, where 0.25 was allowed and predicting no change gives 0.44. That supports a large change's direction, and not its size. The other quantities are unchecked. No measured shift was compared for In. No measured shift was compared for Nd.", "limits": "There is no silicon channel, gate metal or fixed charge, and the layer was put at the interface by hand. The potentials have no explicit long-range electrostatics. PET-MAD's energies favour large dipoles more than r²SCAN's do, so it probably exaggerates differences between layers. The slab's free faces can set its gap. The melt's height is fixed by an assumed volume for each oxide, which the added thickness mostly repeats.", "note": "This is one small glass. Its step scatters from glass to glass by 0.6 to 1.2 V, depending on the layer, so only the mean of many is a prediction. A state's shares are as our DFT code divides it among the atoms, and another division would give other shares.", "caution": "Some of these results are doubtful; see the notes after them.", "zero_of_the_shifts": "The blank only adds HfO₂ to HfO₂, which should shift nothing, yet its vacuum step lies 0.26 ± 0.05 V from that of the stack with no layer, for an unknown cause. So the zero of these shifts is unsure by about that much, and those from the blank were mostly more negative than the measured ones.", "threshold_shift_of_all_cells_V": {"mean": -0.443, "standard_error": 0.072, "cells": 127, "mean_from_the_stack_with_no_layer": -0.181}, "r2SCAN": {"vacuum_step_hafnia_less_silica_eV": -1.454, "slab_gap_eV": 2.81, "highest_filled_state_shares": {"Si": 0.0, "O": 0.94, "Hf": 0.05, "Nd": 0.0, "In": 0.0}, "lowest_empty_state_shares": {"Si": 0.04, "O": 0.5, "Hf": 0.03, "Nd": 0.01, "In": 0.42}, "threshold_shift_V": 0.294, "largest_force_left_eV_per_angstrom": 0.093, "dopants": {"In": {"effective_coordination_number": 4.39, "oxygen_bond_angstrom": 2.103, "share_of_its_oxygens_on_Si": 0.37, "share_of_its_oxygens_on_Hf": 0.74}, "Nd": {"effective_coordination_number": 4.8, "oxygen_bond_angstrom": 2.362, "share_of_its_oxygens_on_Si": 0.5, "share_of_its_oxygens_on_Hf": 0.72}}, "Si_O_Si_bridges": 38, "oxygens_on_one_Si": 20, "O_O_bonds": 0}, "structure_from_the_learned_potentials": {"cell_angstrom": [10.5, 10.5, 30.0], "elements": "Si Si O O Si O Si O Si Si O O O O O O Si O O Si O O Si O O O O O Si O O O O Si O O Si Si O O Si O Si Si O O Si Si O O O O O O Si O O O O O O O Si O O Si O Si Si O O Si O O O O O O Hf O Hf O O O Hf O O O O O O O Hf O O Hf O O O Hf O Hf Hf Hf Hf O Hf O Hf Hf O Hf O O O O O Hf O O Hf Hf O O Hf Hf O O O O O O O O O Hf Hf O O O Hf O Hf Hf O Nd Nd O In O In O O O O Nd O O O In Nd O O In", "tags": "01010000111000011101111001001111111001100001110001010110001110011110111022211112211121111122122211112122122121122121211221212111121112221121111211111111111111111111", "positions_angstrom": [[4.026, 0.804, 6.355], [7.537, 2.388, 12.357], [7.85, 9.579, 5.509], [7.992, 6.809, 9.867], [6.425, 9.243, 6.266], [7.815, 1.216, 8.723], [9.622, 6.257, 6.184], [5.628, 2.714, 9.002], [4.959, 10.287, 14.022], [2.823, 2.66, 11.074], [1.501, 2.994, 11.978], [0.784, 2.546, 5.664], [5.471, 4.987, 5.715], [0.204, 5.222, 5.484], [9.85, 6.064, 7.803], [5.507, 7.642, 9.95], [7.062, 2.295, 9.64], [1.71, 9.549, 9.271], [6.724, 6.075, 7.776], [6.463, 6.52, 9.332], [10.471, 4.374, 9.937], [3.423, 3.961, 10.266], [2.65, 3.748, 17.027], [9.876, 7.841, 5.837], [8.093, 5.905, 5.674], [2.541, 7.817, 10.95], [2.8, 4.302, 5.603], [1.184, 4.244, 7.677], [9.2, 4.068, 10.882], [6.89, 1.604, 11.107], [1.392, 6.586, 9.093], [2.281, 1.631, 9.884], [6.593, 1.446, 18.268], [4.721, 4.057, 9.288], [5.674, 5.183, 9.975], [3.598, 0.368, 7.888], [8.024, 10.09, 8.632], [1.358, 8.061, 9.895], [1.647, 3.852, 15.695], [4.524, 2.376, 6.199], [1.084, 0.961, 5.967], [5.212, 10.276, 5.882], [9.383, 9.387, 6.079], [7.531, 8.801, 13.452], [1.163, 10.047, 12.663], [5.099, 9.534, 15.466], [1.238, 4.073, 6.065], [2.177, 0.593, 8.677], [4.113, 4.438, 7.856], [6.278, 9.801, 13.122], [6.049, 7.687, 5.868], [6.51, 4.535, 17.883], [2.629, 0.649, 5.486], [8.226, 9.474, 10.099], [5.616, 4.768, 16.501], [6.734, 9.429, 7.869], [9.28, 9.691, 7.684], [1.032, 0.646, 7.555], [8.009, 3.61, 9.852], [4.006, 2.141, 11.996], [10.331, 8.027, 10.545], [10.432, 10.447, 5.386], [4.257, 4.004, 6.298], [7.568, 1.576, 13.724], [4.773, 1.324, 14.444], [8.724, 8.023, 10.657], [8.131, 7.955, 12.196], [0.467, 5.274, 8.697], [2.122, 9.165, 13.63], [9.182, 2.65, 11.919], [10.297, 3.338, 18.163], [6.55, 6.152, 6.182], [5.507, 9.859, 23.802], [7.973, 8.44, 22.46], [2.958, 9.982, 23.916], [8.996, 5.225, 11.935], [4.43, 6.577, 19.444], [0.229, 1.235, 21.916], [7.883, 10.317, 18.58], [10.481, 10.01, 23.959], [9.809, 1.436, 23.606], [0.395, 0.539, 17.505], [0.194, 8.254, 21.835], [6.766, 8.401, 18.421], [9.576, 4.773, 23.473], [10.327, 6.014, 14.618], [3.601, 5.022, 13.495], [1.525, 6.566, 20.164], [4.288, 3.264, 19.647], [0.192, 4.954, 21.735], [3.069, 6.64, 23.843], [7.997, 4.588, 22.289], [0.626, 8.279, 19.59], [0.573, 3.099, 23.752], [8.442, 6.466, 23.934], [6.729, 10.044, 22.233], [1.32, 3.1, 20.257], [4.238, 10.439, 19.372], [5.407, 5.057, 21.835], [0.318, 2.265, 16.559], [5.537, 1.384, 21.997], [5.136, 8.598, 19.593], [4.212, 8.322, 23.354], [1.902, 3.095, 22.227], [5.352, 1.628, 19.865], [2.725, 8.349, 21.94], [1.614, 10.046, 22.309], [1.714, 8.461, 17.94], [4.264, 1.136, 23.607], [6.212, 8.114, 16.416], [4.403, 8.474, 17.626], [9.634, 8.115, 23.511], [0.382, 6.525, 23.815], [5.353, 8.427, 21.65], [2.803, 4.887, 21.999], [6.737, 3.757, 12.646], [5.79, 1.826, 24.614], [5.509, 4.827, 19.851], [6.671, 10.175, 20.226], [8.66, 3.045, 24.315], [6.938, 6.414, 22.416], [0.447, 4.842, 19.522], [8.048, 0.956, 22.885], [2.188, 4.83, 18.158], [4.332, 5.023, 23.508], [8.119, 3.07, 18.562], [6.301, 4.272, 15.148], [1.793, 9.51, 15.196], [6.982, 6.513, 20.316], [3.488, 3.1, 23.677], [8.656, 2.235, 16.617], [2.336, 2.199, 17.395], [8.042, 6.955, 16.731], [5.561, 6.852, 23.79], [2.742, 1.231, 22.085], [1.696, 6.55, 22.245], [8.443, 0.765, 15.222], [6.82, 3.179, 20.167], [6.02, 4.378, 24.294], [1.37, 10.064, 20.211], [1.858, 5.671, 14.368], [10.312, 6.655, 18.333], [8.295, 6.804, 18.709], [6.85, 2.893, 23.375], [4.195, 3.967, 16.635], [3.033, 10.29, 17.081], [0.041, 7.84, 16.099], [6.885, 7.629, 14.402], [0.505, 1.341, 19.585], [5.2, 6.339, 16.487], [0.496, 1.438, 12.749], [9.177, 8.742, 19.196], [8.858, 4.883, 19.34], [3.718, 9.504, 13.248], [10.294, 1.485, 14.704], [8.091, 5.533, 13.951], [8.79, 9.511, 14.188], [7.734, 9.916, 16.591], [2.14, 6.606, 16.01], [3.135, 6.752, 17.806], [4.276, 7.085, 11.793], [8.932, 1.346, 19.415], [2.035, 7.524, 13.493], [4.82, 3.265, 13.581]]}, "structure_after_r2SCAN": {"cell_angstrom": [10.5, 10.5, 30.0], "elements": "Si Si O O Si O Si O Si Si O O O O O O Si O O Si O O Si O O O O O Si O O O O Si O O Si Si O O Si O Si Si O O Si Si O O O O O O Si O O O O O O O Si O O Si O Si Si O O Si O O O O O O Hf O Hf O O O Hf O O O O O O O Hf O O Hf O O O Hf O Hf Hf Hf Hf O Hf O Hf Hf O Hf O O O O O Hf O O Hf Hf O O Hf Hf O O O O O O O O O Hf Hf O O O Hf O Hf Hf O Nd Nd O In O In O O O O Nd O O O In Nd O O In", "tags": "01010000111000011101111001001111111001100001110001010110001110011110111022211112211121111122122211112122122121122121211221212111121112221121111211111111111111111111", "positions_angstrom": [[4.026, 0.804, 6.355], [7.698, 2.385, 12.429], [7.85, 9.579, 5.509], [8.053, 6.793, 9.854], [6.425, 9.243, 6.266], [7.815, 1.216, 8.723], [9.622, 6.257, 6.184], [5.628, 2.714, 9.002], [5.305, 10.187, 14.02], [2.832, 2.635, 10.986], [1.62, 2.957, 12.038], [0.784, 2.546, 5.664], [5.471, 4.987, 5.715], [0.204, 5.222, 5.484], [9.85, 6.064, 7.803], [5.596, 7.65, 9.974], [7.078, 2.292, 9.678], [1.777, 9.557, 9.293], [6.724, 6.075, 7.776], [6.521, 6.52, 9.333], [10.508, 4.376, 9.948], [3.468, 3.972, 10.287], [3.406, 3.626, 17.018], [9.876, 7.841, 5.837], [8.093, 5.905, 5.674], [2.582, 7.75, 10.936], [2.8, 4.302, 5.603], [1.184, 4.244, 7.677], [9.239, 4.053, 10.895], [6.969, 1.628, 11.176], [1.426, 6.578, 9.044], [2.17, 1.708, 9.81], [7.278, 1.398, 18.322], [4.747, 4.065, 9.275], [5.689, 5.195, 9.981], [3.598, 0.368, 7.888], [8.024, 10.09, 8.632], [1.435, 8.039, 9.868], [2.332, 3.726, 15.72], [4.524, 2.376, 6.199], [1.084, 0.961, 5.967], [5.212, 10.276, 5.882], [9.383, 9.387, 6.079], [7.914, 8.862, 13.428], [1.571, 9.89, 12.747], [5.569, 9.569, 15.519], [1.238, 4.073, 6.065], [2.177, 0.593, 8.677], [4.113, 4.438, 7.856], [6.624, 9.8, 13.117], [6.049, 7.687, 5.868], [7.192, 4.576, 18.035], [2.629, 0.649, 5.486], [8.246, 9.459, 10.089], [6.384, 4.76, 16.584], [6.734, 9.429, 7.869], [9.28, 9.691, 7.684], [1.032, 0.646, 7.555], [8.03, 3.612, 9.862], [4.013, 1.912, 11.764], [10.403, 8.044, 10.475], [10.432, 10.447, 5.386], [4.257, 4.004, 6.298], [7.86, 1.602, 13.823], [4.904, 1.219, 14.296], [8.809, 8.017, 10.604], [8.379, 7.947, 12.184], [0.467, 5.274, 8.697], [2.53, 9.004, 13.706], [9.281, 2.662, 11.903], [11.018, 3.229, 18.204], [6.55, 6.152, 6.182], [6.202, 9.787, 23.86], [8.668, 8.368, 22.517], [3.653, 9.91, 23.973], [9.054, 5.22, 11.939], [5.112, 6.519, 19.482], [0.927, 1.17, 21.974], [8.55, 10.248, 18.617], [11.176, 9.938, 24.016], [10.504, 1.364, 23.663], [1.143, 0.446, 17.575], [0.883, 8.167, 21.891], [7.414, 8.346, 18.48], [10.271, 4.701, 23.53], [10.82, 5.89, 14.741], [3.893, 4.891, 13.324], [2.197, 6.479, 20.209], [4.976, 3.202, 19.715], [0.896, 4.869, 21.795], [3.764, 6.568, 23.9], [8.692, 4.516, 22.346], [1.288, 8.189, 19.645], [1.268, 3.027, 23.809], [9.137, 6.393, 23.991], [7.424, 9.972, 22.29], [2.027, 3.022, 20.305], [4.909, 10.399, 19.39], [6.108, 4.987, 21.902], [0.982, 2.15, 16.595], [6.232, 1.312, 22.054], [5.787, 8.561, 19.646], [4.907, 8.25, 23.411], [2.597, 3.023, 22.284], [6.037, 1.567, 19.922], [3.42, 8.277, 21.997], [2.309, 9.974, 22.366], [2.383, 8.349, 17.995], [4.959, 1.064, 23.664], [6.816, 8.165, 16.466], [5.046, 8.431, 17.681], [10.329, 8.043, 23.568], [1.077, 6.453, 23.872], [6.036, 8.373, 21.701], [3.498, 4.815, 22.056], [6.802, 3.692, 12.752], [6.485, 1.754, 24.672], [6.173, 4.773, 19.922], [7.352, 10.12, 20.273], [9.355, 2.973, 24.372], [7.633, 6.342, 22.473], [1.153, 4.749, 19.558], [8.743, 0.883, 22.942], [2.925, 4.707, 18.156], [5.027, 4.951, 23.565], [8.813, 2.982, 18.641], [7.353, 4.35, 15.417], [2.261, 9.354, 15.281], [7.691, 6.439, 20.381], [4.184, 3.028, 23.734], [9.335, 2.114, 16.738], [3.1, 2.07, 17.357], [8.717, 6.98, 16.757], [6.256, 6.78, 23.847], [3.437, 1.159, 22.142], [2.391, 6.478, 22.302], [8.894, 0.805, 15.232], [7.507, 3.098, 20.243], [6.716, 4.306, 24.351], [2.041, 9.961, 20.273], [2.292, 5.527, 14.437], [10.971, 6.56, 18.377], [8.935, 6.699, 18.719], [7.545, 2.821, 23.432], [4.955, 3.911, 16.597], [3.6, 10.181, 17.124], [0.692, 7.687, 16.266], [7.424, 7.713, 14.494], [1.209, 1.258, 19.636], [5.868, 6.311, 16.544], [0.867, 1.253, 12.782], [9.859, 8.665, 19.168], [9.573, 4.79, 19.389], [4.129, 9.262, 13.304], [10.781, 1.449, 14.746], [8.596, 5.657, 14.058], [9.179, 9.666, 14.034], [8.299, 9.885, 16.606], [2.726, 6.475, 16.044], [3.843, 6.651, 17.788], [4.336, 6.927, 11.705], [9.626, 1.251, 19.474], [2.431, 7.372, 13.536], [4.875, 3.036, 13.254]]}, "notes_on_the_results": {"known_limit": "Where our DFT code holds a lanthanide's 4f shell in the core, it uses pslibrary's PAW files with an added f projector. That projector was set by agreement with VASP, so a repeat in VASP isn't wholly independent. "}, "run_times": ["melt and quench of 2 cells with the learned potential PET-MAD, 64 runs (164 atoms): 2,757 to 4,960 s each on 4 vCPUs (AMD EPYC, Intel Xeon).", "r²SCAN relaxation in our DFT code, 127 runs (164 atoms): 118 to 1,465 s each on 16 vCPUs (AMD EPYC, Intel Xeon).", "HSE06 single point in our DFT code, 4 runs (164 atoms): 840 to 1,235 s each on 16 vCPUs (Intel Xeon)."]}